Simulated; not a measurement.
{"formula": "Cs3HgMn2Cl9", "space_group": "R-3m", "property": "magnetic ordering temperature, exchange couplings and magnons", "method": {"name": "r²SCAN+U+rVV10 (U = 1.7 eV on Mn) fit to collinear orders' energies, with a classical Monte Carlo", "program": "The DFT code and UppASD 6.0.2", "known_error": "On oxides and fluorides with a U it was mostly too low, and came within a quarter of the measured ordering temperature for 7 of 9 in our first test but only 1 of 11 in a second, where it gave 0.1 to 2 times the measured one, and it was far too high for a ferromagnetic iodide."}, "notes": ["These values belong to the calculated collinear order, which may well not be the real one, and another order would have others.", "The couplings are from the energies of collinear orders, with the relaxed crystal held. 11 runs were made, in cells of up to 30 atoms. The k-meshes have 12 to 25 points.", "The model leaves out anisotropy, which can hold a collinear order against a small gain.", "The Curie–Weiss temperature is much rougher than an ordering temperature, and can have the wrong sign where couplings compete.", "A coupling's neighbours are the number of such pairs that an atom of its first site has, on average.", "With the same couplings, quantum spins S would have mean-field and Curie–Weiss temperatures (S + 1)/S times as large as these classical ones.", "With a U the couplings and magnons may still be too strong. Classical spins order too low, which can hide that in the temperature.", "The values leave out spin–orbit coupling.", "The remaining notes are on the crystal's structure and ground state.", "In our tests on five chlorides and bromides, the gap in r²SCAN with a U was up to 1.5 eV too narrow.", "r²SCAN+U+rVV10 can choose the wrong magnetic order, or give one to a crystal that really has none."], "caution": "Some of these results are doubtful; see the notes after them.", "structure": {"cell": {"a": 7.252, "c": 27.785}, "sites": [["Cs", "3a", 0, 0, 0], ["Cs", "6c", 0, 0, 0.2207], ["Hg", "3b", 0, 0, 0.5], ["Mn", "6c", 0, 0, 0.3839], ["Cl", "9e", 0.5, 0, 0], ["Cl", "18h", 0.164, 0.836, 0.5606]], "relaxed_in": "r²SCAN+U+rVV10 (U = 1.7 eV on Mn)", "starting_structure": "a calculated one, made by putting other elements into a structure from the Materials Project or the Crystallography Open Database and relaxing it with the learned potential PET-OMat"}, "values": {"neel_temperature_K": 24, "mean_field_temperature_K": 72, "curie_weiss_temperature_K": -82, "model_keeps_the_order": false, "magnon_bandwidth_meV": null, "mean_spins_with_what_they_induce_μB": {"Mn": 5.0}, "chief_couplings": [{"pair": "Mn–Mn", "distance_Å": 5.04, "neighbours": 3, "spins": "opposed", "J_meV": -6.66}, {"pair": "Mn–Mn", "distance_Å": 6.45, "neighbours": 1, "spins": "opposed", "J_meV": 0.02}, {"pair": "Mn–Mn", "distance_Å": 7.25, "neighbours": 6, "spins": "parallel", "J_meV": -0.22}, {"pair": "Mn–Mn", "distance_Å": 8.83, "neighbours": 3, "spins": "opposed", "J_meV": -0.01}]}, "ground_state": {"method": "r²SCAN+U+rVV10", "program": "dft", "energy_above_hull_meV_per_atom": 9, "magnetic_order": "antiferromagnetic"}, "notes_on_the_results": {"notes": ["They are fitted to E = −Σ J e·e over pairs of unit vectors, so a positive J favours parallel spins. There are 4 couplings, out to 8.8 Å, which take in those of longer bonds. The fit misses the energies by 0.00 meV per spin, where those energies span 20 meV per spin.", "All of one atom's couplings add up to: Mn +18.7 meV. In such a sum each counts as positive where it favours this order. In the model, parallel spins lie 20 meV per spin above this order, with the structure held.", "Cooled in UppASD, the model ends in another collinear order, 0.01 meV per spin below this order. That gain is 0.2% of the cooled state's energy. In that state the Mn–Mn pairs at 6.45 Å that are opposed in this order have a mean cosine of +1.00.", "In a classical Monte Carlo (UppASD) the cooled state orders at 24 K, against 72 K in mean field. That state isn't the collinear order that was calculated, but is nearly level with it and has no net moment either, so its temperatures are taken for the crystal's. In one direction its order has next to no stiffness, since its layers or chains are hardly coupled or since couplings cancel, and a lone layer or chain of such spins never quite orders. So the Monte Carlo's figure is only an estimate: the temperature at which the order spreads across the finite sample that was simulated, or across one of its layers. Whether and where the real crystal orders would depend on its anisotropy and on quantum fluctuations, which are left out."]}, "run_times": {"this_property": ["r²SCAN+U+rVV10 single point, 2 runs (15 atoms, 25 k-points, spin-polarised): 16 to 27 s each on 4 vCPUs (Intel Xeon).", "r²SCAN+U+rVV10 single point, 9 runs (30 atoms, spin-polarised): from 9 s to 21 s (both of those: 16 k-points) on 16 vCPUs (Intel Xeon), summing to 2.4 min.", "UppASD, classical Heisenberg Monte Carlo temperature scan with the model's ground state and spin waves (2 spins and 13 couplings per cell, supercells of some thousands of spins): 78 s on 16 vCPUs (AMD EPYC).", "Together these used 62 vCPU-minutes."]}}